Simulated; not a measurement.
{"fragment": "PF", "formula": "PF", "face": "CoAl(110)", "about": "Part of a network of reactions for the thermal atomic layer deposition of CoAl on itself. The slab was cut from the crystal at rev-vdW-DF2's lattice (a = 2.839 Å), and is 6.2 Å thick, with its lowest 50% of atoms held and Al and Co outermost. It's the face that NiAl and RhAl have lowest in rev-vdW-DF2, and its surface energy is 5% above that of CoAl's own lowest, (210), at the middle of the film's range of chemical potentials. In rev-vdW-DF2's tests of this slab with Cl, CO and an adatom, a finer k-mesh than the energies' moved an energy of adsorption by up to 0.02 eV (0.8%), a wider cell (where the site was the same) by 0.006 eV (0.3%), and more held layers by 0.04 eV (1.9%), where the percentages are of those energies' mean size. The clean slab has no moment in rev-vdW-DF2, but r²SCAN+rVV10 has a magnetic state that is 41 meV an atom lower, which isn't used.", "method": "Plane-wave PAW DFT. rev-vdW-DF2 made the structures and vibrations, from starts that learned potentials proposed, and r²SCAN+rVV10, optB88-vdW and RPBE are single points on those structures. optB88-vdW is close kin to rev-vdW-DF2, so their agreement shows little, and RPBE has no dispersion, so it binds large fragments too weakly. A star marks what is adsorbed. Each fragment is alone in its cell on a clean face, where a film that grows is crowded and rough. Energies are electronic, with no zero-point energy unless they say so. The slab is Al32Co32, with its lowest 32 atoms held, in a cell of 0.91 nm² by 22.5 Å, with a dipole correction. Its k-mesh is 2×2 shifted for structures and 3×3 shifted for energies, which are extrapolated from a Gaussian smearing of 0.2 eV. Each energy had a search for lower electronic states. rev-vdW-DF2's also tested for a magnet, and the other methods have spin only where it found one. Free molecules and solids were relaxed in rev-vdW-DF2 too, in cells and meshes of their own, and each method has one cutoff for them and the slab. Atoms count as bonded within 1.22 times the sum of their covalent radii plus 0.1 Å, and hollows of different stacking aren't told apart. Wavenumbers are with the slab held still, so by the reduced mass the stretch of a bond to one of its atoms is too low, by up to about half where that atom is much the lighter.", "search": "The learned potential PET-MAD relaxed 40 starts, which were made by docking it at random sites. It then tried 16 changes to the lowest. Another learned potential relaxed 48 more starts. DFT relaxed 2 of the proposed structures.", "known_errors": ["Against 9 binding energies of H, O and small molecules on Ru, Rh and Ir, derived from measurements, the mean absolute error was 0.33 eV (29% of the mean size) in rev-vdW-DF2, 0.49 (43%) in r²SCAN+rVV10, 0.33 (29%) in optB88-vdW and 0.29 (25%) in RPBE. In rev-vdW-DF2, all of them were too strong. RPBE's error is mostly that of NH₃ and two alkanes, which it binds too weakly or not at all. In rev-vdW-DF2, 7 differences between them of over 0.2 eV (0.61 on average) were 25% off, and 100% had the right sign. So rev-vdW-DF2 missed our pass mark (0.2 eV and 25%, with differences under 50% off and 85% right in sign). Trends between faces are barely tested. No measured case had a halogen, a precursor or a large ligand, or was on Mo or a compound.", "A random 75 early fragments were searched again, about three times as hard and from another seed. In rev-vdW-DF2 that found a state over 0.1 eV lower (3% of a mean formation energy) in 6 of them, by at most 0.8 eV. The larger ones among them had had about 50 to 65 starts on PET-MAD, where later ones have 112."], "first_starts_that_became_something_else_on_PET-MAD": {"F* + P*": 20}, "formation_energy_eV": {"reaction": "HF(g) + PH3(g) → PF* + 2 H2(g)", "rev-vdW-DF2": -2.01, "r²SCAN+rVV10": -2.27, "optB88-vdW": -1.94, "RPBE": -1.41, "range": "0.86 eV, 45% of their mean size (0.33 eV without RPBE)", "signs": "agree"}, "in_rev-vdW-DF2": {"bonded": "P to 2 Al and 2 Co", "bonds_to_the_slab_Å": {"P2–Co(s)": [2.06, 2.06], "P2–Al(s)": [2.58, 2.58]}, "own_bonds_Å": {"F1–P2": 1.61}, "bader_charge_e": -0.63, "bader_charges_e": {"F1": -0.78, "P2": 0.15}, "work_function_eV": {"clean": 5.0, "with_it": 5.11}, "d_band_centre_of_the_bonded_atoms_when_clean_eV": -0.72, "largest_move_of_a_slab_atom_Å": 0.14, "wavenumbers_cm-1": "55 115 173 286 337 790", "poses_and_their_eV_above_it_on_the_structures_mesh": [["P to 2 Al and 2 Co", 0.0], ["P to 2 Al and 2 Co", 0.96]], "structure_Å": "F1 0.00 0.00 3.00; P2 0.00 0.00 1.39; Al(s) -1.74 1.23 -0.05; Al(s) 1.75 -1.24 -0.05; Co(s) -0.81 -1.15 -0.12; Co(s) 0.81 1.14 -0.12"}, "run_times": ["a search for a fragment's poses with the learned potential PET-MAD (66 atoms): 99 s on 16 vCPUs (AMD EPYC).", "relaxations with a learned potential, and not DFT (66 atoms): 5 s on one shared H100.", "rev-vdW-DF2 relaxation of a slab, 3 runs (64 to 66 atoms): 17 to 59 s each on 16 vCPUs (AMD EPYC, Intel Xeon).", "rev-vdW-DF2 single point on a slab, with a search for lower electronic states, 3 runs (64 to 66 atoms): 11 to 255 s each on 16 vCPUs (AMD EPYC).", "r²SCAN+rVV10 single point on a slab, with a search for lower electronic states, 2 runs (64 to 66 atoms): 62 to 98 s each on 16 vCPUs (AMD EPYC).", "optB88-vdW single point on a slab, with a search for lower electronic states, 2 runs (64 to 66 atoms): 23 to 90 s each on 16 vCPUs (AMD EPYC, Intel Xeon).", "RPBE single point on a slab, with a search for lower electronic states, 2 runs (64 to 66 atoms): 15 to 72 s each on 16 vCPUs (AMD EPYC, Intel Xeon).", "rev-vdW-DF2 force constants of an adsorbate by finite differences in the DFT code (66 atoms): 80 s on 16 vCPUs (AMD EPYC)."]}